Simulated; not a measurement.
{"material": "amorphous In₅₄Ge₂₅Sn₁₅Zn₆ oxide", "family": "amorphous oxide semiconductors", "design": {"base": "In", "second": "Zn", "second_percent": 6, "third": "Sn", "third_percent": 15, "fourth": "Ge", "fourth_percent": 25}, "nominal_atomic_percent": {"Ge": 9.36, "In": 20.22, "O": 62.55, "Sn": 5.62, "Zn": 2.25}, "method": "One cell of this glass, which learned potentials quenched from the melt and DFT then relaxed. One cell's values scatter about the glass's. Springs kept the hot anions from pairing. So fast a quench leaves more disorder than a real glass has, and the composition may really crystallise or unmix. VASP then calculated the cells in r²SCAN+rVV10 at one k-point, without spin. A cell counts as relaxed if no force is over 0.15 eV/Å. A learned potential proposes how the ions follow a strain or a field, and directions in which it slides are pinned. That can leave one cell's modulus a fifth too high. The moduli are Voigt's averages, an upper bound. Neighbours are counted within 1.32 times the cation's usual distance to its three nearest anions, and their means are over the cations. The mean bond length averages each kind of bond's median. The formation energy is from the elements' crystals and molecules, whose runs had their own cutoff and k-meshes, with no correction. The electrons' responses are plain r²SCAN's. ε∞ is from our DFT code, by perturbation theory on a 3×3×3 mesh, with the cells as VASP had relaxed them. The ions' part of κ is VASP's, with Born charges from a finite field at one k-point. The spectrum is VASP's, of independent electrons on a 3×3×3 mesh, with the empty bands raised by HSE06's shift. Tauc's line is fitted where α is 30,000 to 200,000 per cm, and no gap is given where it ends well below the cells' lowest transitions. The index is at 633 nm, from our DFT code's ε∞, with that spectrum's dispersion.", "check_against_measurements": {"summary": "Against measurements on dense films and bulk glasses of oxides and oxynitrides, this method's mean error, and its root-mean-square error in a change, were: density 1% low and 5% (45 cases); Young's modulus 18% low and 21% (29 cases); index 1% high and 3% (34 cases); dielectric constant κ 3% low and 37% (76 cases); Tauc gap 13% low and 23% (31 cases, and 1 with no value). Over amorphous materials of all sorts, they were 1% high and 2% for 50 bond lengths, and 1% high and 13% for 53 coordination numbers. No formation energy or thermal conductivity was compared. Those cases had ε∞ from VASP's finite field at one k-point, so the index and κ with our DFT code's ε∞ haven't been compared with measurements.", "properties": {"density": {"bar": "met", "least_change_taken_as_resolved": "12%"}, "Young's modulus": {"bar": "missed, with an error in a change of 21% (23% among films), against a bar of 11% and 64% for predicting no change", "least_change_taken_as_resolved": "26%"}, "refractive index": {"bar": "missed, with an error in a change of 4.1% among films, against a bar of 3.5% and 19% for predicting no change", "least_change_taken_as_resolved": "7%"}, "dielectric constant κ": {"bar": "missed, with an error in a change of 37% (45% among films), against a bar of 15% and 90% for predicting no change", "least_change_taken_as_resolved": "57%"}, "mean bond length": {"bar": "missed, with an error in a change of 2.7% among films, against a bar of 2% and 22% for predicting no change", "least_change_taken_as_resolved": "4%"}, "mean coordination number": {"bar": "missed, with an error in a change of 13% (15% among films), against a bar of 10% and 69% for predicting no change", "least_change_taken_as_resolved": "17%"}}}, "atoms_in_the_cell": {"Ge": 10, "In": 20, "O": 62, "Sn": 5, "Zn": 2}, "density_g_per_cm3": 5.927, "mean_coordination": 5.135, "mean_bond_length_angstrom": 2.044, "formation_energy_ev_per_atom": -1.77, "static_dielectric_constant": 12.848, "refractive_index": 2.015, "electronic_dielectric_constant": 3.889, "hse06_gap_between_levels_at_gamma_ev": 2.768, "failures": ["It gave no elastic constants. They came out unstable, which this method's noise can cause."], "structure_from_the_learned_potential": {"cubic_cell_side_angstrom": 11.017, "positions_angstrom": {"Ge": [[4.371, 0.452, 2.381], [1.55, 8.325, 5.872], [6.95, 8.903, 6.592], [1.85, 4.21, 9.808], [3.681, 8.173, 8.42], [0.399, 2.216, 5.887], [3.904, 4.123, 7.692], [5.913, 0.881, 7.62], [0.822, 10.907, 7.96], [6.637, 8.784, 0.183]], "In": [[9.271, 9.033, 8.806], [4.09, 2.35, 4.999], [9.591, 6.481, 6.558], [2.599, 8.958, 2.855], [8.607, 0.144, 1.732], [3.856, 7.061, 0.148], [4.821, 2.663, 10.551], [7.017, 0.354, 4.758], [6.788, 8.158, 3.144], [4.34, 6.941, 5.58], [6.212, 5.829, 8.266], [1.141, 5.536, 1.616], [8.244, 3.51, 6.225], [9.247, 5.161, 9.64], [9.039, 1.572, 8.788], [1.346, 2.502, 2.917], [10.469, 8.129, 2.643], [3.612, 10.512, 10.24], [0.735, 7.444, 10.024], [9.902, 2.88, 0.657]], "O": [[8.478, 2.146, 2.077], [6.308, 3.299, 0.842], [4.131, 9.827, 8.276], [4.992, 3.639, 3.632], [8.698, 3.182, 9.937], [10.755, 3.919, 2.355], [9.378, 4.94, 5.083], [2.257, 4.616, 8.126], [6.557, 9.263, 4.927], [5.197, 1.013, 9.198], [8.967, 5.109, 0.89], [4.616, 6.891, 9.191], [0.174, 6.231, 3.401], [4.9, 8.948, 0.05], [0.525, 6.877, 5.997], [7.358, 4.849, 2.87], [2.777, 2.912, 10.401], [9.551, 0.684, 10.796], [3.141, 1.292, 3.417], [5.926, 1.049, 3.01], [0.572, 1.62, 1.196], [2.835, 7.431, 7.084], [2.855, 7.018, 2.046], [5.33, 6.792, 3.744], [2.159, 10.042, 1.037], [1.373, 1.091, 6.826], [3.806, 2.576, 6.962], [5.054, 4.102, 9.041], [7.057, 10.475, 7.376], [7.125, 9.773, 1.57], [6.82, 7.321, 1.175], [0.133, 4.12, 10.158], [10.054, 2.636, 6.928], [10.046, 10.939, 8.031], [0.955, 9.323, 7.213], [10.15, 6.881, 8.74], [2.525, 4.149, 2.26], [4.472, 9.805, 2.806], [0.009, 7.119, 0.907], [8.656, 10.629, 3.833], [3.056, 5.589, 4.644], [1.431, 3.422, 5.125], [2.097, 5.793, 10.638], [8.183, 5.176, 7.521], [10.44, 10.097, 1.945], [4.877, 5.473, 1.071], [7.314, 2.029, 7.615], [4.923, 5.17, 6.693], [0.664, 9.102, 4.231], [10.794, 9.279, 10.139], [5.332, 0.812, 5.936], [7.393, 2.457, 4.722], [0.057, 1.426, 4.343], [5.857, 7.628, 6.995], [8.608, 8.333, 6.884], [8.716, 7.289, 3.356], [2.574, 8.361, 9.838], [4.307, 0.897, 0.693], [1.581, 0.213, 9.518], [3.007, 8.54, 4.889], [7.464, 9.007, 9.726], [7.299, 5.898, 9.982]], "Sn": [[4.055, 5.348, 2.938], [6.914, 5.294, 0.826], [0.438, 10.836, 0.283], [6.761, 2.916, 2.83], [9.347, 5.292, 3.062]], "Zn": [[10.538, 10.669, 4.066], [1.186, 5.362, 4.9]]}}, "structure_relaxed_by_dft": {"cubic_cell_side_angstrom": 10.991, "positions_angstrom": {"Ge": [[4.376, 0.434, 2.385], [1.536, 8.296, 5.858], [6.907, 8.917, 6.594], [1.847, 4.194, 9.778], [3.671, 8.162, 8.393], [0.418, 2.203, 5.881], [3.934, 4.109, 7.717], [5.8, 0.953, 7.562], [0.82, 10.871, 7.943], [6.628, 8.766, 0.161]], "In": [[9.265, 9.019, 8.766], [3.962, 2.367, 5.021], [9.551, 6.492, 6.51], [2.598, 8.931, 2.854], [8.581, 0.161, 1.747], [3.859, 7.05, 0.153], [4.816, 2.662, 10.56], [6.993, 0.347, 4.767], [6.758, 8.146, 3.133], [4.334, 6.919, 5.57], [6.216, 5.844, 8.253], [1.139, 5.526, 1.6], [8.223, 3.509, 6.217], [9.232, 5.159, 9.597], [8.949, 1.547, 8.767], [1.352, 2.482, 2.877], [10.431, 8.114, 2.647], [3.605, 10.514, 10.198], [0.738, 7.436, 9.989], [9.87, 2.881, 0.64]], "O": [[8.481, 2.163, 2.091], [6.314, 3.28, 0.857], [4.099, 9.825, 8.22], [4.959, 3.593, 3.637], [8.667, 3.186, 9.894], [10.744, 3.903, 2.352], [9.385, 4.907, 5.07], [2.257, 4.562, 8.082], [6.517, 9.231, 4.916], [5.178, 1.012, 9.196], [8.956, 5.096, 0.898], [4.606, 6.876, 9.174], [0.18, 6.217, 3.391], [4.891, 8.952, 0.026], [0.518, 6.836, 5.987], [7.33, 4.845, 2.881], [2.772, 2.892, 10.375], [9.502, 0.683, 10.763], [3.122, 1.262, 3.41], [5.953, 1.022, 2.969], [0.577, 1.626, 1.157], [2.815, 7.394, 7.073], [2.85, 6.992, 2.04], [5.325, 6.757, 3.739], [2.154, 10.021, 1.056], [1.406, 1.057, 6.79], [3.944, 2.521, 7.039], [5.062, 4.13, 9.082], [7.005, 10.513, 7.328], [7.139, 9.736, 1.552], [6.771, 7.298, 1.165], [0.127, 4.116, 10.126], [10.049, 2.638, 6.922], [10.011, 10.929, 7.986], [0.927, 9.273, 7.22], [10.134, 6.876, 8.701], [2.524, 4.126, 2.24], [4.489, 9.752, 2.8], [10.99, 7.118, 0.896], [8.632, 10.595, 3.84], [3.057, 5.553, 4.641], [1.544, 3.366, 5.15], [2.1, 5.783, 10.598], [8.167, 5.19, 7.493], [10.42, 10.083, 1.954], [4.861, 5.432, 1.055], [7.24, 2.072, 7.583], [4.932, 5.143, 6.681], [0.644, 9.07, 4.252], [10.776, 9.273, 10.105], [5.256, 0.797, 5.86], [7.4, 2.437, 4.717], [0.054, 1.447, 4.321], [5.83, 7.623, 6.998], [8.573, 8.335, 6.859], [8.685, 7.264, 3.359], [2.57, 8.363, 9.817], [4.287, 0.902, 0.703], [1.579, 0.226, 9.502], [3.003, 8.518, 4.88], [7.446, 8.973, 9.664], [7.301, 5.905, 9.964]], "Sn": [[4.055, 5.314, 2.931], [6.903, 5.275, 0.823], [0.435, 10.811, 0.287], [6.748, 2.906, 2.848], [9.326, 5.27, 3.058]], "Zn": [[10.519, 10.654, 4.065], [1.188, 5.322, 4.894]]}}, "run_times": ["r²SCAN response to a field in our DFT code, 4 runs (98 to 99 atoms): 27 to 31 s each on one H100."]}